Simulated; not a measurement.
{"material": "amorphous Si₉₅B₅ oxynitride with 59% N", "nominal_atomic_percent": {"B": 1.98, "N": 35.63, "O": 24.76, "Si": 37.62}, "how_its_cells_were_made": "The learned potential PET-MAD-S 1.6 cooled 6 melts of about 101 atoms (starting temperature 4000 to 4400 K) at 110 to 120 K/ps, with its pressure corrected to DFT's, to 45% of their starting temperature, and then to 300 K in a few ps. VASP, in r²SCAN+rVV10 without spin, then relaxed each glass's atoms and volume at 0 K. Springs kept the hot anions from pairing. So fast a quench leaves more disorder than a real glass has, and the composition may really crystallise or unmix.", "cell": "Number 5 of 6. One cell's values scatter about the glass's.", "atoms_in_the_cell": {"B": 2, "N": 36, "O": 25, "Si": 38}, "structure": {"method": "A learned potential's quench, last relaxed in r²SCAN+rVV10 by our DFT code.", "cubic_cell_side_angstrom": 10.481, "positions_angstrom": {"B": [[3.51, 9.99, 2.66], [7.84, 7.46, 0.88]], "N": [[6.96, 0.11, 7.87], [2.49, 8.2, 9.97], [4.94, 10.0, 2.33], [1.31, 1.47, 1.46], [10.42, 2.49, 9.79], [7.82, 3.43, 10.36], [6.19, 4.83, 1.59], [2.66, 2.86, 3.62], [3.95, 1.86, 1.17], [6.26, 5.53, 3.9], [4.01, 3.76, 7.69], [0.89, 6.58, 1.3], [9.47, 6.98, 4.53], [5.49, 2.1, 9.42], [6.04, 5.07, 9.03], [4.75, 10.28, 9.74], [7.37, 5.61, 6.6], [2.35, 6.07, 7.98], [0.35, 0.17, 8.48], [8.11, 0.59, 10.15], [9.32, 2.19, 1.8], [0.06, 2.1, 4.43], [3.39, 5.35, 2.74], [0.15, 9.47, 0.47], [6.77, 0.99, 5.45], [4.96, 6.05, 6.57], [8.91, 7.59, 1.84], [7.15, 8.8, 3.64], [9.02, 5.01, 2.71], [8.89, 0.36, 4.06], [8.12, 6.21, 0.19], [7.63, 3.02, 3.73], [1.15, 2.64, 7.15], [9.68, 4.33, 5.55], [5.05, 1.89, 3.66], [2.68, 1.78, 8.95]], "O": [[10.11, 4.53, 0.42], [1.75, 3.82, 1.3], [0.24, 7.14, 9.37], [6.8, 7.79, 8.01], [4.99, 7.38, 2.43], [4.46, 7.6, 8.82], [1.0, 5.08, 3.71], [2.91, 9.77, 7.77], [0.61, 9.96, 3.23], [2.81, 4.82, 5.53], [6.69, 1.5, 1.58], [6.85, 2.85, 7.51], [8.13, 9.19, 6.08], [8.9, 8.94, 8.75], [3.09, 0.2, 3.79], [1.01, 8.26, 7.07], [9.18, 4.34, 8.18], [0.92, 10.42, 5.83], [2.58, 9.59, 1.75], [10.0, 6.39, 7.11], [3.27, 5.67, 0.11], [5.67, 3.61, 5.48], [6.75, 8.31, 0.89], [9.08, 1.87, 6.76], [3.47, 1.68, 6.03]], "Si": [[9.32, 3.78, 9.63], [7.37, 4.56, 2.93], [8.98, 5.21, 6.82], [2.25, 5.52, 1.41], [7.59, 10.07, 4.8], [6.23, 6.29, 7.75], [0.8, 6.9, 7.87], [8.59, 7.81, 3.46], [10.29, 2.77, 5.99], [7.71, 9.06, 7.65], [0.94, 7.92, 0.15], [6.95, 4.94, 0.04], [1.3, 9.79, 7.3], [1.06, 10.27, 1.71], [9.93, 5.41, 4.17], [0.1, 0.34, 4.49], [6.31, 2.4, 4.61], [5.6, 3.46, 8.4], [4.02, 1.4, 9.95], [3.55, 1.64, 4.43], [2.49, 4.53, 3.98], [0.25, 2.76, 0.97], [3.5, 5.25, 6.94], [9.03, 2.02, 3.49], [0.95, 1.76, 8.66], [7.49, 1.47, 6.94], [8.0, 1.94, 0.73], [2.89, 2.5, 7.35], [9.57, 5.97, 1.32], [5.1, 5.77, 2.62], [3.16, 6.74, 9.37], [6.09, 5.2, 5.55], [6.37, 0.55, 9.39], [3.7, 9.1, 9.07], [5.23, 1.21, 2.14], [5.98, 8.66, 2.32], [2.58, 2.45, 1.96], [9.58, 10.12, 9.64]]}}, "density": {"method": "The volume that VASP's r²SCAN+rVV10 gave after the learned potential's quench.", "known_error": "It was 4% from the measured density (root mean square) in 45 oxide glasses and dense films.", "g_per_cm3": 2.87}, "thermal_conductivity": {"method": "Calculated by the harmonic theory of Allen and Feldman, in r²SCAN+rVV10 without spin, by our plane-wave PAW DFT code. That relaxed the cell's atoms again at its volume, to 0.003 eV/Å, and found its force constants by perturbation theory, at 500 eV and Γ. They were interpolated to 4×4×4 wavevectors, with the long-ranged forces of the Born charges. A mode's diffusivity sums its couplings to the others by the heat flux, and we gave that sum's delta function a Gaussian's standard deviation of 1.8 meV, which is four spacings of the lower half of the modes. The modes have Bose–Einstein statistics, and the structure is frozen at every temperature. Anharmonicity, the long free paths of sound waves, any electrons' heat and a film's interfaces are left out.", "known_error": "It usually reads low, and it failed its check on films. For about 55 bulk oxide glasses at room temperature, it gave a median 0.8 of the measured value, and 0.65 to 1.1 for eight in ten. About a quarter of those were measured as diffusivities, which we multiplied by our own heat capacities. For 19 oxide and nitride films the median was 0.8 too, but that range was 0.5 to 1.6, and it predicted the changes between one laboratory's films no better than assuming none. In–Zn and In–Ga–Zn oxides read 0.45 to 0.75, and no oxide of Hf or Zr could be checked. Other temperatures are nearly unchecked, and the cold values can be much lower still, as Si₃N₄'s was at 100 K.", "cautions": ["Some of these results are doubtful; see the notes after them."], "at_300_k_w_per_m_k": 1.26, "along_x_y_and_z_at_300_k_w_per_m_k": [1.33, 1.12, 1.32], "by_temperature_w_per_m_k": {"100 K": 0.47, "150 K": 0.752, "200 K": 0.969, "250 K": 1.13, "300 K": 1.26, "400 K": 1.43, "500 K": 1.53, "600 K": 1.6}, "notes_on_the_results": {"cautions": ["In this cell, halving or doubling the Gaussian changes the value at 100 K by 13%."]}}, "dielectric_response": {"method": "Perturbation theory in r²SCAN+rVV10 by our DFT code, on a shifted 2×2×2 mesh, with the ions' part from the harmonic modes at Γ. One soft mode can dominate that part in a cell.", "known_error": "These weren't themselves checked against measurements. In 356 oxide cells both constants were a median 2% above those of a method in VASP, whose static constant erred by about 25% against measured oxides. That one was 1.6 to 1.8 times too high for five of nine films with much La or Zr, and only 0.4 to 0.6 of the four highest measured constants, those of Nb₂O₅, SrTa₂O₆, LaLuO₃ and a bismuth borate.", "electronic_dielectric_constant": 3.36, "static_dielectric_constant": 6.7, "mean_born_charges_e": {"B": 2.08, "N": -2.25, "O": -1.93, "Si": 3.29}}, "run_times": ["r²SCAN+rVV10 relaxation, perturbation theory with a field and Allen–Feldman sums in our DFT code (101 atoms): 330 s on 16 vCPUs (AMD EPYC)."]}